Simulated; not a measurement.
{"formula": "WMoRu6", "space_group": "P-6m2", "property": "optical response and colour of a metal", "method": {"name": "r²SCAN", "program": "dft", "known_error": "In our tests on 21 metals, its reflectance near 633 nm missed the measured one by 4 percentage points in the median, but by 19 to 28 in copper, TiN and AuAl₂, and in an earlier test by 38 in VN."}, "notes": ["The spectrum is that of independent particles, without local fields or spin–orbit coupling. The free electrons' damping isn't calculated, but taken as 0.1 eV. The transitions between bands are smeared by 0.1 eV, and their lifetimes, which would smooth peaks and dips, are left out.", "A reflectance is a flat surface's at normal incidence, and the colour is that of its mirror reflection in daylight. They and ε are means over polarisations. The film is free-standing and has that mean ε, and the sunlight is AM1.5G. The sphere is far smaller than the wavelength, and a value for a range is a mean over photon energy. The dip is the lowest clear local minimum from 390 to 750 nm, and its place is only rough.", "The lowest plasmon is taken as the first energy at which ε₁ rises through zero with an ε₂ under 2, or under 5 if that zero is sharp. The strongest peak of energy loss can lie far higher. Over 8 eV ε₁ often grazes zero, so the plasmon can be many eV wide, and another zero could have counted. Its energy hasn't been tested against measurement."], "structure": {"cell": {"a": 5.466, "c": 4.331}, "sites": [["W", "1a", 0, 0, 0], ["Mo", "1d", "1/3", "2/3", 0.5], ["Ru", "3j", 0.4996, 0.5004, 0], ["Ru", "3k", 0.8331, 0.1669, 0.5]], "relaxed_in": "r²SCAN", "starting_structure": "a calculated one from the Open Quantum Materials Database"}, "values": {"unscreened_plasma_energy_of_free_electrons_eV": 5.83, "least_unscreened_plasma_energy_over_polarisations_eV": 5.09, "polarisation_of_plasmon_and_onset": "along c", "lowest_plasmon_eV": 11.06, "interband_onset_eV": null, "reflectance_percent": {"450 nm": 65, "550 nm": 63, "633 nm": 62, "650 nm": 62}, "permittivity_at_633_nm": {"ε1": 7.7, "ε2": 42}, "dip_in_reflectance": {"wavelength_nm": 700, "reflectance_percent": 61}, "interband_ε2": {"0.5 eV": 131, "0.75 eV": 50, "1 eV": 50, "1.25 eV": 48, "1.5 eV": 39, "2 eV": 41, "3 eV": 42, "5 eV": 12}, "colour_CIELAB": {"L*": 83, "a*": 1, "b*": -1, "C*": 1}, "sunlight_absorbed_by_an_opaque_piece_percent": 32, "daylight_through_a_10_nm_film_percent": 9, "width_of_hyperbolic_range_eV": 0.0, "absorption_of_a_small_sphere_in_water_um2_per_um3": {"400 to 700 nm": 6.2, "700 to 1350 nm": 3.2}, "mean_interband_ε2_from_800_to_2500_nm": 55}, "ground_state": {"method": "r²SCAN", "program": "dft", "energy_above_hull_meV_per_atom": 0, "magnetic_order": "none"}, "notes_on_the_results": {"notes": ["The free electrons' plasma energy is 5.83 eV (5.1 across c and 7.1 along c). The plasmon is given for light polarised along c, where the crystal conducts best. That polarisation's ε₁ first rises through zero at 1.58 eV, but with an ε₂ of 29 that is too damped to count as a plasmon. The lowest zero that is sharp, or has little loss, is the plasmon at 11.06 eV.", "For light polarised along c, the ε₂ of the transitions between bands is already over 1 at 0.3 eV, the lowest energy that is looked at, so no onset is given. A clear window, in which it stays under 1 just above the plasmon, is looked for only where the plasmon lies under 5 eV.", "At 633 nm, depending on the polarisation, it reflects 62% across c and 64% along c, a contrast of 3 points by the unrounded values.", "The absorption of a small sphere of it in water has no strong, clear peak between 0.5 and 5 eV, but rises to 26 μm² per μm³ by 5 eV. The sphere's plasmon needs ε₁ near −3.5 and a small ε₂.", "From 2.13 eV to 2.90 eV, ε₁ is negative for one polarisation and positive for another, and that is the widest of several such stretches. But to count as hyperbolic it has to be larger in size than ε₂ in both, and no such range is 0.05 eV wide. Within that stretch it comes nearest at 2.75 eV, where ε is 5.5 + 44i across c and −4.9 + 39i along c."]}, "run_times": {"this_property": ["r²SCAN single point with independent-particle optics (8 atoms, 640 k-points, 140 bands, k·p interpolation between the k-points): 2.2 min on 4 vCPUs (AMD EPYC)."]}}